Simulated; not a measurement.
{"formula": "RuP3", "space_group": "P-1", "property": "spin–orbit splittings at the band edges", "method": {"name": "r²SCAN with spin–orbit coupling", "program": "dft", "known_error": "In our tests on 11 semiconductors with no atom heavier than tellurium, r²SCAN's split-off energies were typically 5% under the measured ones (in Carrier and Wei, arXiv:cond-mat/0403409), while its gaps are usually too narrow, and its spin splittings have had only one test against measurement (Sakano et al., arXiv:1205.3005)."}, "notes": ["The bands, and so the gap, were made self-consistent with spin–orbit coupling, with no atom moved.", "The crystal has an inversion, which with time reversal keeps every level twofold, so no band's spins are split.", "Coordinates of k are in the reciprocal axes of the conventional cell.", "The remaining notes are on the crystal's structure and ground state.", "The gap in r²SCAN is typically 20 to 30% too narrow, by our tests."], "values": {"r²SCAN_gap_without_the_coupling_eV": 1.18, "r²SCAN_gap_with_the_coupling_eV": 1.17, "valence_top_at": "Γ", "conduction_bottom_at": "near k = (0.18, 0.33, 0.49)", "valence_spin_splitting_meV": 0, "valence_spin_splitting_coefficient_α_eV_Å": 0, "conduction_spin_splitting_meV": 0, "conduction_spin_splitting_coefficient_α_eV_Å": 0}, "structure": {"cell": {"a": 5.895, "b": 5.953, "c": 8.117, "alpha": 68.66, "beta": 70.26, "gamma": 72.78}, "sites": [["Ru", "2i", 0.2232, 0.3664, 0.0437], ["Ru", "2i", 0.2725, 0.0698, 0.6278], ["P", "2i", 0.1604, 0.7815, 0.3424], ["P", "2i", 0.1774, 0.6619, 0.7658], ["P", "2i", 0.1825, 0.0519, 0.9409], ["P", "2i", 0.3068, 0.4714, 0.5521], ["P", "2i", 0.3298, 0.0814, 0.3195], ["P", "2i", 0.3476, 0.6832, 0.0855]], "relaxed_in": "r²SCAN", "starting_structure": "a calculated one from the Materials Project"}, "ground_state": {"method": "r²SCAN", "program": "dft", "energy_above_hull_meV_per_atom": 0, "magnetic_order": "none"}, "notes_on_the_results": {"notes": ["Without the coupling, neither edge is a threefold level that lies clear of the other bands, so no split-off energy is given."]}, "run_times": {"this_property": ["r²SCAN+SOC single point with band energies (16 atoms, 48 k-points, with a search for the band edges): 3.7 min on 16 vCPUs (AMD EPYC)."]}}